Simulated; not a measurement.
{"formula": "ZnV2O6", "space_group": "C2/m", "property": "point defect", "of": {"defect": "V vacancy"}, "method": {"name": "HSE06 supercell at one k-point, with the atoms held where r²SCAN left them after a search in PBEsol, and corrected for its size", "program": "VASP 6.6.1, with our DFT code for the band gap and the permittivities, and pydefect 0.10.1 for the correction", "known_error": "This sort of defect wasn't checked systematically, but donors' levels deeper than 0.1 eV were 0.3 eV from measured ones on average, and anion vacancies' 0.5 eV."}, "notes": ["Charges from +1 to −5 were calculated, in a supercell of 72 atoms whose images lie 9.6 Å apart. There, at one mean-value k-point, away from Γ, VASP relaxed 56 defect structures with PBEsol, and then, with r²SCAN, the best at each charge that the defect held. A relaxation stops, often at its first step in the second functional, once it is predicted to gain under 4 meV more in the first or 8 meV in the second, and that gain is counted. One that runs out of steps may have up to 50 meV left. The size correction (after Kumagai and Oba) uses a static permittivity of 10 to 27 by axis.", "In such a compound of V, HSE06's gap may be too wide as well as too narrow, and the levels' depths err with it.", "The remaining notes are on the crystal's structure and ground state.", "A measured crystal that otherwise matches it is reported with a distortion to a lower symmetry, which the calculated one lacks.", "In our tests on thirteen oxides of pentavalent V, the gap in r²SCAN was from 13% narrower than the measured one to 30% wider, and more often wider."], "caution": "Some of these results are doubtful; see the notes after them.", "structure": {"cell": {"a": 9.265, "b": 3.477, "c": 6.633, "beta": 110.34}, "sites": [["Zn", "2a", 0, 0, 0], ["V", "4i", 0.1958, 0, 0.6607], ["O", "4i", 0.0379, 0, 0.7276], ["O", "4i", 0.3059, 0, 0.4325], ["O", "4i", 0.3458, 0, 0.8888]], "relaxed_in": "r²SCAN", "starting_structure": "a measured one from the Crystallography Open Database"}, "values": {"host_band_gap_eV": 3.82, "stable_charges": [1, 0, -1, -5], "further_charges_may_be_stable": true, "transition_levels": [{"charges": "+1/0", "above_valence_band_eV": 1.34, "below_conduction_band_eV": 2.47}, {"charges": "0/-1", "above_valence_band_eV": 1.62, "below_conduction_band_eV": 2.2}, {"charges": "-1/-5", "above_valence_band_eV": 2.6, "below_conduction_band_eV": 1.22}]}, "ground_state": {"method": "r²SCAN", "program": "our DFT code", "energy_above_hull_meV_per_atom": 5, "magnetic_order": "none"}, "notes_on_the_results": {"notes": ["VASP then ran HSE06 on seven of the defect's structures and on the perfect cell, with the atoms held. Those are the states that were stable in r²SCAN or might become so, and the hybrid hasn't tested any other charge. The valence-band top is the perfect cell's highest level, moved by r²SCAN's step from its k-point to the true top, and the gap of 3.8 eV is HSE06's by our DFT code.", "As the Fermi level rises through the gap, the defect's charge goes from +1 to 0, then −1, then −5. (+1/0) lies 1.34 eV above the valence-band top and 2.47 eV below the conduction-band bottom. (0/−1) lies 1.62 eV above the valence-band top and 2.20 eV below the conduction-band bottom. (−1/−5) lies 2.60 eV above the valence-band top and 1.22 eV below the conduction-band bottom. It takes more than one electron at once (negative U), and there the charge −2 lies 0.38 eV higher, −3 lies 1.16 eV higher and −4 lies 0.33 eV higher.", "Counting from the valence-band top, the study from r²SCAN's energies, in the same gap, has (+1/0) at 1.22 eV; (0/−1) at 1.47 eV; (−1/−5) at 2.46 eV.", "At a charge of −5, one Zn atom nearby moves 3.0 Å, into the empty site, and then has 4 O at 1.84 to 2.02 Å. At a charge of −1, with two unpaired electrons and 93% of the atoms' spin on two O, one O atom nearby moves 1.4 Å, and then has 1 O at 1.21 Å. At a charge of 0, with one unpaired electron and 90% of the atoms' spin on two O, one O atom nearby moves 1.7 Å, into the empty site, and then has 2 O at 1.29 to 1.43 Å. At a charge of +1, one O atom nearby moves 1.4 Å, into the empty site, and then has 2 O at 1.38 to 1.49 Å, while one other O atom moves 1.2 Å towards the site, and 4 atoms have between them formed 3 O–O bonds of 1.38 to 1.50 Å.", "At a charge of −4, HSE06 leaves a force of 1.7 eV/Å, net of any in the perfect cell, on an atom of a localised state that misses being stable by 0.33 eV, so that state might gain up to some tenths of an eV by relaxing.", "At a charge of −3 or above, the vacancy's holes can bond the anions around it in many ways. So further starting structures brought those anions together, or moved one towards the empty site. The most promising new structures, if any, were also relaxed in r²SCAN, and count where it finds them clearly lower. A still lower one isn't ruled out. At a charge of −5 the correction for the cell's size is 2.8 eV. It takes the charge as a point, and hasn't been tested here at so high a charge, so what rests on that state is less sure than usual.", "Each charge's spin was chosen at a k-point that splits degenerate levels, and in PBEsol unless another came close there, so a higher one may be the true one. At a charge of −5 it has in effect become Zn on V's site beside a vacancy of Zn. No barrier to that change was calculated, so a plain vacancy may persist, with other levels. Only the nearest neighbours are listed, so longer bonds may be left out.", "The study in r²SCAN has these doubts, which the hybrid hasn't tested. With the Fermi level at the valence-band top, Zn on V's site and a distant vacancy of Zn together cost 1.7 eV less, so there this vacancy may turn into such a pair.", "The remaining notes are on the crystal's structure and ground state.", "The crystal's relaxation began in space group C2 with 9 atoms in the primitive cell, and ended within 0.03 Å of the higher symmetry of space group C2/m."]}, "run_times": {"this_property": ["Our DFT code, r²SCAN single point (9 atoms, 108 k-points): 6 s on 4 vCPUs (AMD EPYC).", "Our DFT code, HSE06 single point with band energies (9 atoms, 108 k-points, bands at 5 k-points): 45 s on 16 vCPUs (AMD EPYC).", "Our DFT code, r²SCAN single point with band energies (9 atoms, 240 k-points, bands at 4 k-points): 20 s on 4 vCPUs (Intel Xeon).", "Our DFT code, r²SCAN DFPT Γ-point phonons, permittivity and Born charges with their ground state (9 atoms, 144 k-points, further k-points of its own for the field's response): 17 s on 16 vCPUs (AMD EPYC).", "pydefect, finite-size charge corrections, 66 runs: 2 to 4 s each on 4 vCPUs, summing to 2.9 min.", "Its runs, timed or not, include those on the perfect crystal, and the semilocal search for the defect's structures."]}}